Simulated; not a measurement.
{"formula": "Ba3InP3", "space_group": "Pnma", "property": "Bader charges", "method": {"name": "r²SCAN+rVV10, with Bader's analysis of the density", "program": "our DFT code", "known_error": "In our tests on over 100 crystals, our DFT code's and VASP's mean charges of an element differed by 0.01 e in the median, and by about 0.3 e at most, in perchlorates, where our DFT code's match a calculation with all the electrons."}, "notes": ["Sites are numbered by element in the order of the structure's list, and are given only where an element's atoms differ by 0.05 e or more.", "A Bader charge is not an oxidation state: in a salt it's usually smaller, and in an alloy it also counts how the atoms share the space.", "Our own script averages the atoms' charges, and gives any maximum of the density on a bond between two like atoms of a non-metal or metalloid to those atoms."], "caution": "The crystal's structure or ground state is in some doubt; see the notes after the results.", "values": {"mean_charges_e": {"Ba": 1.32, "In": 0.69, "P": -1.55}, "charges_of_unlike_sites_e": {"Ba1": 1.36, "Ba2": 1.3, "Ba3": 1.31, "P1": -1.46, "P2": -1.58, "P3": -1.61}, "mean_basin_volumes_Å3": {"Ba": 28.7, "In": 22.0, "P": 36.8}}, "structure": {"cell": {"a": 13.748, "b": 4.5, "c": 14.124}, "sites": [["Ba", "4c", 0.0829, 0.25, 0.1066], ["Ba", "4c", 0.2768, 0.25, 0.303], ["Ba", "4c", 0.3652, 0.25, 0.0021], ["In", "4c", 0.0529, 0.25, 0.7038], ["P", "4c", 0.0409, 0.25, 0.3503], ["P", "4c", 0.0843, 0.25, 0.8835], ["P", "4c", 0.2294, 0.25, 0.6303]], "relaxed_in": "r²SCAN+rVV10", "starting_structure": "a calculated one from the Alexandria database"}, "ground_state": {"method": "r²SCAN+rVV10", "program": "our DFT code", "energy_above_hull_meV_per_atom": 0, "magnetic_order": "none"}, "notes_on_the_results": {"notes": ["The remaining notes are on the crystal's structure and ground state.", "Learned potentials relaxed some other structures of this formula and put them higher, and DFT didn't calculate them, so one may still be lower.", "At its size, the gap in r²SCAN+rVV10 is typically 20 to 40% too narrow, by our tests, and can be under half the real one."]}, "run_times": {"this_property": ["Our DFT code, r²SCAN+rVV10 single point with Bader charges (28 atoms, 60 k-points): 28 s on 16 vCPUs (AMD EPYC)."]}}